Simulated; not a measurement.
{"formula": "Rb2AuGaCl6", "space_group": "P1", "property": "relaxed structure and formation energy", "method": {"name": "r²SCAN+rVV10", "program": "dft"}, "notes": ["The values with spin–orbit coupling rest on a further run, with no atom moved. All the others leave it out.", "The hull is built from a list of measured and predicted phases of these elements, in the same method. Most of those were relaxed by a learned potential and then loosely by DFT, which in a few left the potential's cell as it was.", "In our tests the cohesive energies of 22 transition metals missed by 0.4 eV per atom on average, and a compound carries its elements' errors in proportion.", "A label such as Rb1 counts that element's sites, in the structure's order.", "The formation energy is relative to bcc Rb, fcc Au, α-Ga and Cl₂ molecules.", "In our tests on compounds of Rh, Ir, Pd, Pt or Au with oxygen or a halogen, the gap in r²SCAN+rVV10 was typically 30 to 50% narrower than HSE06's, which may itself be too wide.", "With spin–orbit coupling a gap in r²SCAN+rVV10 is usually too narrow, so it needn't be nearer the real one than the gap without."], "caution": "Some of these results are doubtful; see the notes after them.", "structure": {"cell": {"a": 7.205, "b": 6.847, "c": 6.695, "alpha": 90.12, "beta": 70.39, "gamma": 75.61}, "sites": [["Rb", "1a", 0, 0, 0], ["Rb", "1a", 0.083, 0.4731, 0.4576], ["Au", "1a", 0.6768, 0.6311, 0.0752], ["Ga", "1a", 0.572, 0.2147, 0.7035], ["Cl", "1a", 0.0208, 0.4945, 0.9754], ["Cl", "1a", -0.1042, 0.0398, 0.5446], ["Cl", "1a", 0.3337, 0.7665, 0.1855], ["Cl", "1a", 0.5094, 0.2029, 1.0439], ["Cl", "1a", 0.5496, 0.5173, 0.6004], ["Cl", "1a", 0.3894, 1.0653, 0.5876]], "relaxed_in": "r²SCAN+rVV10", "before_relaxation": {"source": "a calculated one from the Alexandria database", "space_group": "P1", "cell": {"a": 6.777, "b": 6.915, "c": 9.018, "alpha": 84.63, "beta": 71.19, "gamma": 76.63}, "sites": [["Rb", "1a", 0, 0, 0], ["Rb", "1a", 0.1411, 0.56, 0.5332], ["Au", "1a", 0.6627, 0.5862, 0.0441], ["Ga", "1a", 0.7497, 0.1368, 0.5953], ["Cl", "1a", 0.0222, 0.4908, 0.92], ["Cl", "1a", 0.0898, 0.0649, 0.5929], ["Cl", "1a", 0.3054, 0.6855, 0.1707], ["Cl", "1a", 0.5599, 0.0569, 0.8305], ["Cl", "1a", 0.6612, 0.4564, 0.5435], ["Cl", "1a", 0.7261, 0.9614, 0.4134]]}}, "values": {"formation_energy_eV_per_atom": -1.579, "energy_above_hull_meV_per_atom": 48, "cohesive_energy_eV_per_atom": 3.22, "band_gap_eV": 3.75, "gap_is_direct": false, "least_direct_gap_eV": 3.95, "density_g_per_cm3": 3.6, "volume_Å3_per_atom": 30.0, "magnetic_order": "none", "formation_energy_with_spin_orbit_eV_per_atom": -1.572, "band_gap_with_spin_orbit_eV": 3.55, "least_direct_gap_with_spin_orbit_eV": 3.7, "dimensions_of_bonding": 3, "is_polar": true, "nearest_neighbours_Å": {"Ga–Cl": 2.17, "Au–Cl": 2.27, "Rb–Cl": 3.16}, "neighbours": {"Rb1": "7 Cl at 3.16 to 3.46 Å", "Rb2": "9 Cl at 3.20 to 3.87 Å", "Au": "2 Cl at 2.27 and 2.28 Å (178° apart)", "Ga": "4 Cl (2 at 2.17, 1 at 2.18 and 1 at 2.22 Å) [GaCl₄ tetrahedron, angles 106 to 114°]", "Cl1": "1 Au at 2.28 Å and 4 Rb (1 at 3.34, 1 at 3.40 and 2 at 3.43 Å)", "Cl2": "1 Ga at 2.22 Å and 4 Rb at 3.37 to 3.75 Å", "Cl3": "1 Au at 2.27 Å and 2 Rb at 3.16 and 3.20 Å", "Cl4 and Cl5": "1 Ga at 2.17 to 2.18 Å and 2 Rb at 3.37 to 3.87 Å", "Cl6": "1 Ga at 2.17 Å and 2 Rb at 3.34 and 3.41 Å"}, "shortest_distances_of_other_pairs_Å": {"Rb–Au": 3.77}, "lowest_mixture_of_other_formulas": [{"formula": "RbGaCl4", "space_group": "Pnma", "share_of_atoms": 0.6, "formation_energy_eV_per_atom": -1.806, "structure_is_from": "the Materials Project"}, {"formula": "Rb3Au3Cl8", "space_group": "C2/c", "share_of_atoms": 0.28, "formation_energy_eV_per_atom": -1.288, "structure_is_from": "the Materials Project"}, {"formula": "RbCl", "space_group": "Pm-3m", "share_of_atoms": 0.08, "formation_energy_eV_per_atom": -2.282, "structure_is_from": "the Materials Project"}, {"formula": "Au", "share_of_atoms": 0.04}], "energy_above_that_mixture_meV_per_atom": 48}, "notes_on_the_results": {"notes": ["DFT reaches this structure both by itself and after a learned potential has taken the relaxation's first steps. No distortion of lower symmetry was looked for, except any that an order of spins or orbitals brings, so the crystal may be unstable against one.", "The crystal's relaxation moved far from the starting structure.", "The RbCl in the mixture lies 5 meV per atom below its usual form, which is in space group Fm-3m (COD 9009736).", "Another structure of this formula, one from the Materials Project in space group Fm-3m, lies 76 meV per atom above the crystal.", "No moments survive from a start with parallel spins.", "The band gap is indirect, from the zone-boundary point k = (0.5, 0, 0) to Γ. The least direct gap lies at Γ. Here k is in the reciprocal axes of the conventional cell."], "on_the_method": {"known_error": "On compounds with a large volume per atom in our tests, it missed measured formation enthalpies by 0.06 eV per atom and volumes by 1.7% on average. Its competing phases and elements may have used any of our builds. Put on one zero, their energies agreed within 0.13 meV per atom in nine of ten, but about one magnetic run in fifty ended in another state."}}, "run_times": {"relaxation_and_ground_state": ["The learned potential PET-MAD, first guess at the structure, which DFT may not use (10 atoms): 15 s on 4 vCPUs (Intel Xeon).", "r²SCAN+rVV10 single point, 3 runs (10 atoms): from 7 s (32 k-points, spin-polarised) to 19 s (150 k-points) on 16 vCPUs (Intel Xeon), summing to 37 s.", "r²SCAN+rVV10 single point (10 atoms, 3×3×3 k-mesh): 9 s on 4 vCPUs (Intel Xeon).", "r²SCAN+rVV10 relaxation, 4 runs (10 atoms): from 10 s (3×3×3 k-mesh, 2 steps) to 27 s (32 k-points, 14 steps) on 16 vCPUs (Intel Xeon), summing to 62 s.", "r²SCAN+rVV10 single point with band energies, 2 runs (10 atoms, 36 k-points): 6 s (bands at 29 k-points) and 19 s (bands at 124 k-points) on 16 vCPUs.", "r²SCAN+rVV10+SOC single point with band energies, 2 runs (10 atoms, 3×3×3 k-mesh): 15 s (with a search for the band edges over many further k-points) and 16 s (bands at 14 k-points) on 16 vCPUs (Intel Xeon).", "Together these used 43 vCPU-minutes."]}}